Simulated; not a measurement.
{"formula": "Bi2CoPdO6", "space_group": "P2_1/c", "property": "Bader charges", "method": {"name": "r²SCAN+U (U = 2.3 eV on Co), with Bader's analysis of the density", "program": "our DFT code", "known_error": "In our tests on over 100 crystals, our DFT code's and VASP's mean charges of an element differed by 0.01 e in the median, and by about 0.3 e at most, in perchlorates, where our DFT code's match a calculation with all the electrons."}, "notes": ["A Bader charge is not an oxidation state: in a salt it's usually smaller, and in an alloy it also counts how the atoms share the space.", "Our own script averages the atoms' charges, and gives any maximum of the density on a bond between two like atoms of a non-metal or metalloid to those atoms.", "The values leave out spin–orbit coupling.", "The remaining notes are on the crystal's structure and ground state.", "In our tests on oxides, the gap in r²SCAN with a U missed measured ones by 0.5 eV on average, and was about as often too wide as too narrow.", "r²SCAN+U can choose the wrong magnetic order, or give one to a crystal that really has none."], "structure": {"cell": {"a": 5.441, "b": 5.799, "c": 9.459, "beta": 124.33}, "sites": [["Bi", "4e", 0.2459, 0.0618, 0.7363], ["Co", "2a", 0, 0, 0], ["Pd", "2d", 0.5, 0, 0.5], ["O", "4e", 0.1525, 0.0376, 0.2542], ["O", "4e", 0.2121, 0.6798, 0.0301], ["O", "4e", 0.3612, 0.2137, 0.0606]], "relaxed_in": "r²SCAN+U (U = 2.3 eV on Co)", "starting_structure": "a calculated one from the Open Quantum Materials Database"}, "values": {"mean_charges_e": {"Bi": 1.98, "Co": 1.43, "Pd": 1.42, "O": -1.13}, "mean_basin_volumes_Å3": {"Bi": 16.7, "Co": 8.9, "Pd": 10.9, "O": 11.7}}, "ground_state": {"method": "r²SCAN+U", "program": "our DFT code", "energy_above_hull_meV_per_atom": 53, "magnetic_order": "antiferromagnetic"}, "run_times": {"this_property": ["Our DFT code, r²SCAN+U single point with Bader charges (40 atoms, 80 k-points, spin-polarised): 2.3 min on 16 vCPUs (Intel Xeon)."]}}